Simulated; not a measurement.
{"formula": "VCrCo2", "space_group": "P4/mmm", "property": "plasma frequency and Fermi velocity", "method": {"name": "r²SCAN", "program": "The DFT code and BoltzTraP2 26.3.1", "known_error": "In our tests on 28 metals, its plasma frequencies missed the measured ones by 13% in the median and were mostly too high, most of all in the magnets Fe and FeSn, at 1.7 and 2.6 times the measured."}, "notes": ["BoltzTraP2 interpolated the bands from 385 irreducible k-points. The sums over the Fermi surface are at 300 K, without spin–orbit coupling. The plasma frequency is Drude's, unscreened. All electrons are taken to have one mean free path λ, which isn't calculated. Correlations that make electrons heavier are left out.", "These are the figures of the magnetic order that is given, and can change much with that order.", "The remaining notes are on the crystal's structure and ground state.", "r²SCAN puts the magnetic metals Cr, Fe and Co too low in energy beside many of their compounds, so one that has been made can seem unstable, most of all where that element is among its competing phases.", "r²SCAN can give a metal moments that are too large, or that the real one lacks, and can choose the wrong order."], "caution": "The crystal's structure or ground state is in some doubt; see the notes after the results.", "structure": {"cell": {"a": 4.044, "c": 2.887}, "sites": [["V", "1a", 0, 0, 0], ["Cr", "1c", 0.5, 0.5, 0], ["Co", "2e", 0, 0.5, 0.5]], "relaxed_in": "r²SCAN", "starting_structure": "a calculated one from the Alexandria database"}, "values": {"plasma_frequency_eV": 4.2, "rms_fermi_velocity_1e5_m_per_s": 3.51, "resistivity_times_mean_free_path_1e-16_ohm_m2": 10.4, "lowest_plasma_frequency_eV": 4.12, "highest_plasma_frequency_eV": 4.36, "resistivity_times_mean_free_path_along_best_axis_1e-16_ohm_m2": 9.83, "resistivity_times_mean_free_path_along_worst_axis_1e-16_ohm_m2": 10.7, "spin_polarisation_of_current_percent": 53}, "ground_state": {"method": "r²SCAN", "program": "dft", "energy_above_hull_meV_per_atom": 52, "magnetic_order": "ferromagnetic"}, "notes_on_the_results": {"notes": ["The plasma frequency is 4.12 eV in the ab plane and 4.36 along c, with a root mean square of 4.20.", "The resistivity times λ is 10.7 × 10⁻¹⁶ Ω m² in the ab plane and 9.83 along c, with a harmonic mean of 10.4.", "The mean plasma frequency is 3.67 eV for the majority spin and 2.03 eV for the minority spin, which add in squares. In these sums the two spins have 0.56 and 0.09 states per eV and atom, with root-mean-square velocities of 3.31 and 4.50 × 10⁵ m/s. With one relaxation time, the current's spin polarisation is 53%, in favour of the majority spin.", "The remaining notes are on the crystal's structure and ground state.", "The crystal's relaxation moved far from the starting structure."]}, "run_times": {"this_property": ["r²SCAN single point with band energies (4 atoms, 4,320 k-points, bands at 150 k-points, spin-polarised): 37 s on 4 vCPUs (Intel Xeon).", "r²SCAN single point with band energies, 2 runs (4 atoms, 4,320 k-points, spin-polarised): 10 s (bands at 385 k-points) and 16 s (bands at 320 k-points) on 16 vCPUs.", "BoltzTraP2, band interpolation and Boltzmann transport, 2 runs (4 atoms, 16 bands): 7 s (150 irreducible k-points) and 9 s (385 irreducible k-points) on 4 vCPUs (AMD EPYC).", "Together these used 10 vCPU-minutes."]}}